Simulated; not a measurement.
{"title": "A matched pair for the selective deposition of Mo: MoCl₅, with Hacac as the inhibitor, on oxidised Co and on SiO₂", "precursor": "MoCl₅ [molybdenum pentachloride]", "inhibitor": "Hacac [acetylacetone (enol)]", "co-reactant": "H₂ [hydrogen]", "series": ["Selective deposition: MoCl₅ [molybdenum pentachloride], after Hacac [acetylacetone (enol)], on two surfaces. The first is each member in turn, and the second is amorphous SiO₂ with 4.1 OH per nm²", "Selective deposition: MoCl₅ [molybdenum pentachloride], after each inhibitor, on two surfaces. The first is wurtzite CoO(0001) with 5.7 bridging OH per nm² (a model of cobalt's native oxide), and the second is amorphous SiO₂ with 4.1 OH per nm²"], "method": "Plane-wave PAW DFT, on periodic slabs. Learned potentials quenched any glass and proposed the poses and paths, and r²SCAN+rVV10 refined the lowest, so it gives the structures, bond lengths and charges. The other functionals' energies are single points on those structures, with hybrids only where the slab has a gap. A lower pose or path may exist, and only a few sorts of first reaction were searched. On a layer those were up to three sorts at what is left of the surface, and one attack on the inhibitor.", "known_errors": "Such calculations failed our test of whether they predict a measured selectivity. A kinetic rule, which we fixed beforehand, turned their energies into a call of growth on one surface, on the other, or with no selectivity. It was right for 22 of 50 published cases (44%), where always saying “no selectivity” is right for 25. Of the 25 selective cases it got 6 and had 3 backwards, and it called 9 of the other 25 selective. Where all the functionals agreed it was right for 19 of 38. On 24 further cases it got 11, as does that same guess. This tests the slabs, the energies and that rule together, and says nothing of any one energy's accuracy. The simpler comparisons of rates that are given here weren't tested themselves, and neither they nor the methods' agreement should be read as a forecast of whether or where a film grows. Each surface is one small, ideal patch, which is taken to stay as it is. A rate is that of the most reactive site that was found, however scarce, so a face with few such sites can seem as reactive as one with many. Steps, grain boundaries, dirt, later reactions, the precursor's decomposition in the gas and the growth of nuclei are left out, so a ratio of first steps' rates isn't a film's selectivity. This method's transition states missed our check against measurements: r²SCAN+rVV10 put 18 of 19, mostly of small molecules on silicon and metals, lower against the gas than experiments do, and was off by 0.38 eV on average (76% of their mean size, or 3.7 decades in a rate at 250 °C), and rev-vdW-DF2 by 0.30 eV (59%). A second check judged r²SCAN+rVV10's mean errors by pass marks that we fixed beforehand. Its measurements are mostly of small molecules, and its desorptions mostly of weakly bound ones, near 200 K. The 55 free-energy barriers to desorption from metals were 22% off, mostly too high, which passes, but is no better than guessing one value for all (rev-vdW-DF2 was 30% off, mostly too low, and misses). Without Au and Ag r²SCAN+rVV10's error is 32%, which would miss. The 31 on bare oxides and graphite were 18% off, which passes (rev-vdW-DF2 was 29% off, and misses). The 20 prefactors of desorption were 1.5 decades off, mostly too high, which only just passes, but is no better than guessing one value for all. The 16 free-energy barriers to a first reaction on metals were 26% off, mostly too low, which misses (rev-vdW-DF2 was 26% off, mostly too low, and misses). The 14 free-energy barriers to a layer's decomposition on metals were 51% off, mostly too high, which misses, and is no better than guessing one value for all (rev-vdW-DF2 was 50% off, and misses). The worst was four times too high, in a perfect layer that left its fragments no free site, and 3 more layers gave no value. The 10 chances that a precursor reacts at a collision were 4.2 decades off, too high in 8, which misses, and is no better than guessing one value for all (rev-vdW-DF2 was 4.0 decades off, too high in 8, and misses). About half of those references are our estimates from the dose that saturates a face, whereas the calculation is for its best site. The 12 chances that H₂ or CH₄ reacts at a collision with a metal were 1.6 decades off, too high in 12, which passes (rev-vdW-DF2 was 1.0 decades off, too high in 10, and passes). The 43 full layers' densities were 27% off, which misses. On metals the outcome was right for 42 of 43 molecules that react on heating, and 18 of 27 that leave whole, which misses. Another 5 of its slowest cases hadn't ended. No rate was checked for a precursor of Mo, Ru or Hf, on a native oxide, or for any precursor on a layer. On the cobalt oxide, rev-vdW-DF2 and optB88-vdW nearly close the slab's gap (to 0.1 and 0.2 eV, against 0.9 in r²SCAN+rVV10 and 2.6 in HSE06-D3(BJ)), so their values there deserve less trust. For two layers' loss by heat they put the products 0.4 to 1.1 eV (18 to 36%) below r²SCAN+rVV10's, where HSE06-D3(BJ) put them 0.3 eV above. The SiO₂ slab isn't in its lowest form. The values here count from the slab as it was prepared, unless they say otherwise.", "definitions": "Energies are electronic ones, in eV, with no zero-point term. A binding energy, a top and a reaction energy count from the surface and the molecule apart, and are negative where they lie lower. A reaction's top is its highest saddle, or what stands in for one, and its products may lie higher still. Its barrier is that top above the whole molecule's bound state, as it's given. No barrier was searched between that state and the gas or a path's start, so the desorption barrier is taken as the binding's size. A reaction's values are those of the site where its path was followed, and its product may lie lower at another. A table of the fastest reaction's rates takes each method's own fastest at each temperature. But on a layer each reaction's way in from the gas was followed too, and gives the top where it's the harder step. A layer's loss counts from the intact layer, with any co-reactant apart. It's that of one of the better-held molecules, so a weaker one may go sooner, and the last ones later. A method that has no value for it is given r²SCAN+rVV10's in the fates. Those and the uptakes are a freshly dosed layer's, before any co-reactant. A star marks what is bound to the surface, and ·H a molecule or ligand that has taken up a hydrogen.", "rates": {"about": "Rates are by transition-state theory, from each named method's energies on r²SCAN+rVV10's structures, with a value for each temperature. The spread is the range of the methods' logarithms. rev-vdW-DF2 and optB88-vdW are close kin, so their agreement shows little. Gases are ideal, with their translation, rigid rotation, symmetry number and spin. Calculated vibrations are r²SCAN+rVV10's harmonic ones, of the whole molecule and of the surface's light atoms that it engages. A small imaginary one counts as real, and any under 50 cm⁻¹ is raised to that. Vibrations from the clean face are r²SCAN+rVV10's harmonic ones for the same sort of state without the inhibitor, so they leave out any entropy that crowding takes. Estimated vibrations come from a rule of ours, which turns a gas's rigid motions into soft vibrations and is fitted to calculated ones, so their prefactors are only typical ones. On 919 calculated states, most of them outside that fit, it misses the free energy's thermal part by 12% on average (about 13-fold in a rate at 280 °C), and by far more with bulky ligands, so it's shifted to match a like calculated state where there is one. Every site is taken to cover 0.2 nm², to match the calculated one, to ignore its neighbours and to trap each molecule that strikes it while it's empty. Desorption follows from that by detailed balance. “At once” marks a constant over kT/h, about 10¹³ s⁻¹, where this theory fails and no spread is given. A reaction's rate is how fast an unreacted site is converted for good, if that were its only reaction. A product can fall back until its by-product leaves, or until a further step uses it up, which is assumed to take a second. Only the time that a site spends unreacted is counted, so a rate can exceed that step's. A layer's group that leaves as a molecule counts as lost only once it's in the gas. The rate includes the wait for a molecule, so it can't exceed the collisions, and methods that all reach that limit may still differ on the barrier. Tunnelling, other conformers and a weakly bound molecule's free gliding are left out, so the spread isn't the whole error. These are single steps on an ideal face, and not rates of growth.", "celsius": [250, 400, 550], "pressures_Pa": {"precursor": 10, "inhibitor": 100, "co-reactant": 100}}, "surfaces": {"oxidised Co": {"is": "wurtzite CoO(0001) with 5.7 bridging OH per nm² (a model of cobalt's native oxide)", "note": "A real native oxide is disordered, has the metal beneath it, and is closer to Co(OH)₂ and rock-salt CoO, whose Co has six bonds. Wurtzite stands in for those because a rock-salt slab had several orbital states within about 0.1 eV, between which repeated runs differed. No Hubbard U is applied to Co.", "slab's_band_edges_from_the_vacuum_eV": {"r²SCAN+rVV10": {"highest_filled": -4.19, "lowest_empty": -3.25}, "HSE06-D3(BJ)": {"highest_filled": -5.26, "lowest_empty": -2.65}}}, "SiO₂": {"is": "amorphous SiO₂ with 4.1 OH per nm²", "note": "This is one patch of 1.5 nm² of one glass, whose sites differ from each other and from other patches'. It has strained small rings, and hollows about 5 Å deep.", "slab's_band_edges_from_the_vacuum_eV": {"r²SCAN+rVV10": {"highest_filled": -8.15, "lowest_empty": -1.93}, "HSE06-D3(BJ)": {"highest_filled": -9.09, "lowest_empty": -1.75}}}}, "precursor_on_the_clean_surfaces": {"oxidised Co": {"cell": "1.40 nm², 120 atoms before the gas, 1×1 k-points and 540 eV", "doubts": ["Some of these results are doubtful; see the notes after them."], "whole_molecule": {"held_by": "1 bond between its Mo and the face's O, 2 bonds between its Cl and the face's Co and 2 hydrogen bonds between its Cl and the face's H", "shortest_distances_Å": {"its Mo to the face's O": 1.74, "its Cl to the face's Co": 2.29, "its Cl to the face's H": 2.28}, "its_most_stretched_bond": "Mo–Cl, by 17%", "bader_charge_of_the_bound_molecule_e": -0.72, "binding_energy_eV": {"r²SCAN+rVV10": -4.48, "rev-vdW-DF2": -4.07, "optB88-vdW": -4.3, "HSE06-D3(BJ)": -4.67, "spread": "0.60 eV (13%)"}, "vibrations": "calculated", "desorption": {"log10_prefactor_per_second_at_400_C": 17.3, "log10_rate_constant_per_second": {"r²SCAN+rVV10": [-24.5, -15.2, -9.3], "rev-vdW-DF2": [-20.5, -12.1, -6.7], "optB88-vdW": [-22.8, -13.8, -8.2], "HSE06-D3(BJ)": [-26.4, -16.6, -10.4], "spread": [5.9, 4.5, 3.7]}}}, "fastest_reaction_by_r²SCAN+rVV10_at_400_C": {"equation": "MoCl₅ → MoCl₄* + Cl*", "doubts": ["Its top is the highest structure on the lowest way through all that DFT's search calculated, and may be no true saddle.", "Some of these results are doubtful; see the notes after them."], "sort": "scission of its Mo–Cl bond", "lengths_at_its_top_Å": {"Mo–Cl, parting": 3.57, "Mo–O, forming": 1.72, "Cl–Co, forming": 2.25}, "bader_charge_of_the_gas's_atoms_at_its_end_e": -1.03, "reaction_energy_eV": {"r²SCAN+rVV10": -4.38, "rev-vdW-DF2": -3.93, "optB88-vdW": -4.11, "HSE06-D3(BJ)": -3.93, "spread": "0.45 eV (10%)"}, "vibrations": "calculated", "log10_prefactor_per_second_at_400_C": 13.2, "notes_on_the_results": {"doubts": ["An approximate top stands in for its transition state, so its rate is rough. By r²SCAN+rVV10 at 400 °C its product mostly falls back, so its rate rests on the assumed further step, and would be higher if that is quicker.", "Its reaction energy is that of a lower form of the product, to which no way was calculated."]}}, "notes_on_the_results": {"doubts": ["The face has rearranged under the bound molecule, in that 3 of its Co–O and 1 of its O–H bonds parted. The binding includes that, and no barrier to it was searched for."]}}, "SiO₂": {"whole_molecule": {"held_by": "1 bond between its Mo and the face's O and 1 hydrogen bond between its Cl and the face's H", "shortest_distances_Å": {"its Mo to the face's O": 2.28, "its Cl to the face's H": 2.11}, "bader_charge_of_the_bound_molecule_e": -0.04, "binding_energy_eV": {"r²SCAN+rVV10": -1.08, "rev-vdW-DF2": -0.9, "optB88-vdW": -1.18, "HSE06-D3(BJ)": -1.15, "spread": "0.28 eV (26%)"}, "vibrations": "calculated", "desorption": {"log10_prefactor_per_second_at_400_C": 17.6, "log10_rate_constant_per_second": {"r²SCAN+rVV10": [8.3, 10.4, 11.7], "rev-vdW-DF2": [10.0, 11.7, 12.8], "optB88-vdW": [7.4, 9.7, 11.1], "HSE06-D3(BJ)": [7.6, 9.9, 11.3], "spread": [2.6, 2.0, 1.7]}}}, "fastest_reaction_by_r²SCAN+rVV10_at_400_C": {"equation": "O–H* + MoCl₅ → O–MoCl₄* + HCl", "doubts": ["Some of these results are doubtful; see the notes after them."], "sort": "exchange of its Cl with the face's O–H", "lengths_at_its_top_Å": {"O–H, parting": 1.83, "H–Cl, forming": 1.31, "Mo–O, forming": 1.96}, "reaction_energy_with_the_by_product_in_the_gas_eV": {"r²SCAN+rVV10": -0.2, "rev-vdW-DF2": -0.15, "optB88-vdW": -0.4, "HSE06-D3(BJ)": -0.35, "spread": "0.25 eV (125%)"}, "the_same_with_the_product_settled_to_a_lower_form_which_the_rates_do_not_use_eV": {"r²SCAN+rVV10": -0.67, "rev-vdW-DF2": -0.5, "optB88-vdW": -0.65, "HSE06-D3(BJ)": -0.72, "spread": "0.22 eV (33%)"}, "desorption_barrier_of_the_by_product_eV": {"r²SCAN+rVV10": 0.34, "rev-vdW-DF2": 0.31, "optB88-vdW": 0.4, "HSE06-D3(BJ)": 0.37, "spread": "0.09 eV (26%)"}, "vibrations": "calculated", "log10_prefactor_per_second_at_400_C": 13.3, "notes_on_the_results": {"doubts": ["Another proposed path, which might be lower, came to nothing in DFT."]}}, "other_reactions": [{"equation": "MoCl₅ → MoCl₄* + Cl*", "no_result": "DFT followed it, but its top, its product or its rate was unsound, so its values are left out. As calculated it wasn't clearly faster than those that are given, though it might be."}]}}, "inhibitor_on_the_clean_surfaces": {"oxidised Co": {"cell": "1.40 nm², 120 atoms before the gas, 1×1 k-points and 540 eV", "doubts": ["Some of these results are doubtful; see the notes after them."], "whole_molecule": {"held_by": "1 bond between its O and the face's Co and 1 hydrogen bond between its H and the face's O", "shortest_distances_Å": {"its O to the face's Co": 2.12, "its H to the face's O": 2.0}, "bader_charge_of_the_bound_molecule_e": -0.03, "binding_energy_eV": {"r²SCAN+rVV10": -0.89, "rev-vdW-DF2": -0.59, "optB88-vdW": -0.8, "HSE06-D3(BJ)": -0.72, "spread": "0.30 eV (34%)"}, "vibrations": "calculated", "desorption": {"log10_prefactor_per_second_at_400_C": 17.3, "log10_rate_constant_per_second": {"r²SCAN+rVV10": [10.2, 11.8, 12.8], "rev-vdW-DF2": ["at once", "at once", "at once"], "optB88-vdW": [11.0, 12.5, "at once"], "HSE06-D3(BJ)": [11.8, 13.0, "at once"]}}}, "fastest_reaction_by_r²SCAN+rVV10_at_400_C": {"equation": "OH* + Hacac → acac* + H₂O", "sort": "condensation of its O–H with the face's O–H group", "lengths_at_its_top_Å": {"O–H, parting": 0.98, "H–O, forming": 2.16, "Co–O, forming": 2.6}, "desorption_barrier_of_the_by_product_eV": {"r²SCAN+rVV10": 0.96, "rev-vdW-DF2": 0.57, "optB88-vdW": 0.67, "HSE06-D3(BJ)": 0.95, "spread": "0.39 eV (41%)"}, "vibrations": "calculated", "log10_prefactor_per_second_at_400_C": 12.7}, "other_reactions": [{"equation": "Hacac → acac* + H*, by O–H scission", "doubts": ["Some of these results are doubtful; see the notes after them."], "notes_on_the_results": {"doubts": ["At 400 °C its product mostly falls back.", "One of its bonds parts where no saddle was located, so its saddle is that of another stage.", "Its saddle is very loose, or another motion's."]}}], "notes_on_the_results": {"doubts": ["One of its paths starts from a minimum at about -1.7 eV in r²SCAN+rVV10, which lies below the bound molecule but wasn't counted as whole. A molecule that settles there is held more firmly, and may face higher barriers, than is given."]}}, "SiO₂": {"whole_molecule": {"held_by": "1 hydrogen bond between its O and the face's H", "shortest_distances_Å": {"its O to the face's H": 1.67}, "bader_charge_of_the_bound_molecule_e": 0.05, "binding_energy_eV": {"r²SCAN+rVV10": -1.15, "rev-vdW-DF2": -1.07, "optB88-vdW": -1.32, "HSE06-D3(BJ)": -1.18, "ωB97M-V": -1.15, "spread": "0.25 eV (22%)"}, "vibrations": "calculated", "desorption": {"log10_prefactor_per_second_at_400_C": 17.9, "log10_rate_constant_per_second": {"r²SCAN+rVV10": [7.9, 10.2, 11.5], "rev-vdW-DF2": [8.7, 10.8, 12.1], "optB88-vdW": [6.3, 8.9, 10.5], "HSE06-D3(BJ)": [7.6, 9.9, 11.4], "ωB97M-V": [7.9, 10.2, 11.6], "spread": [2.4, 1.9, 1.6]}}}, "fastest_reaction_by_r²SCAN+rVV10_at_400_C": {"equation": "OH* + Hacac → acac* + H₂O", "doubts": ["Some of these results are doubtful; see the notes after them."], "sort": "condensation of its O–H with the face's O–H group", "lengths_at_its_top_Å": {"O–H, parting": 1.37, "Si–O, parting": 1.82, "H–O, forming": 1.07, "Si–O, forming": 1.77}, "desorption_barrier_of_the_by_product_eV": {"r²SCAN+rVV10": 0.53, "rev-vdW-DF2": 0.36, "optB88-vdW": 0.45, "HSE06-D3(BJ)": 0.33, "ωB97M-V": 0.49, "spread": "0.20 eV (38%)"}, "vibrations": "calculated", "log10_prefactor_per_second_at_400_C": 11.8, "notes_on_the_results": {"doubts": ["A stretch of its way has no located saddle, and a higher one may lie there."]}}, "other_reactions": [{"equation": "Hacac → acac* + H*, by O–H scission, opening one of the face's Si–O bonds", "notes_on_the_results": {"doubts": ["At 400 °C its product mostly falls back."]}}]}}, "inhibitor_layers": {"oxidised Co": {"form": "a layer of C₅H₇O₂ from Hacac, held by O–Co bonds, in place of some of the face's OH (Hacac + OH* → C₅H₇O₂* + H₂O)", "molecules_in_the_cell": 4, "molecules_per_nm2": 2.8, "height_Å": 3.5, "bonds_to_the_face": {"O–Co": {"for_each_molecule": 2.5, "mean_Å": 2.08}}, "hydrogen_bonds": {"the face's O–H to its O": {"for_each_molecule": 0.2, "mean_Å": 2.0}}, "share_of_the_face_hidden_from_above": 0.83, "widest_opening_from_above_Å": 2.5, "widest_opening_with_one_missing_Å": 4.8, "face's_protons_left_in_the_cell": {"O–H": 4}, "energy_of_adding_the_first_eV": {"r²SCAN+rVV10": -0.88, "rev-vdW-DF2": -0.65, "optB88-vdW": -0.84, "HSE06-D3(BJ)": -0.86, "spread": "0.23 eV (26%)"}, "loss_by_heat": {"equation": "C₅H₇O₂* + H* → Hacac", "reaction_energy_with_the_by_product_in_the_gas_eV": {"r²SCAN+rVV10": 2.94, "rev-vdW-DF2": 1.87, "optB88-vdW": 2.35, "HSE06-D3(BJ)": 3.19, "spread": "1.32 eV (45%)"}, "vibrations": "calculated", "log10_rate_per_molecule_per_second": {"r²SCAN+rVV10": [-9.1, -3.1, 0.6], "rev-vdW-DF2": [-0.3, 2.7, 4.5], "optB88-vdW": [-3.4, 1.2, 3.6], "HSE06-D3(BJ)": [-11.6, -5.0, -1.0], "spread": [11.3, 7.7, 5.5]}}, "loss_by_H₂": {"equation": "C₅H₇O₂* + H₂ → Hacac + H*", "doubts": ["Some of these results are doubtful; see the notes after them."], "reaction_energy_with_the_by_product_in_the_gas_eV": {"r²SCAN+rVV10": 1.95, "rev-vdW-DF2": 1.4, "optB88-vdW": 1.77, "HSE06-D3(BJ)": 1.77, "spread": "0.55 eV (28%)"}, "the_same_with_the_product_settled_to_a_lower_form_which_the_rates_do_not_use_eV": {"r²SCAN+rVV10": 1.82, "rev-vdW-DF2": 1.1, "optB88-vdW": 1.51, "HSE06-D3(BJ)": 1.68, "spread": "0.72 eV (40%)"}, "vibrations": "calculated", "notes_on_the_results": {"doubts": ["A stretch of its way has no located saddle, and a higher one may lie there."]}}}, "SiO₂": {"doubts": ["Some of these results are doubtful; see the notes after them."], "molecules_in_the_cell": 1, "molecules_per_nm2": 0.7, "height_Å": 4.3, "bonds_to_the_face": {"O–Si": {"for_each_molecule": 2.0, "mean_Å": 1.82}}, "hydrogen_bonds": {"the face's O–H to its O": {"for_each_molecule": 1.0, "mean_Å": 1.97}}, "share_of_the_face_hidden_from_above": 0.24, "widest_opening_from_above_Å": 8.0, "face's_protons_left_in_the_cell": {"O–H": 7}, "energy_of_adding_the_first_eV": {"r²SCAN+rVV10": -1.19, "rev-vdW-DF2": -1.0, "optB88-vdW": -1.19, "HSE06-D3(BJ)": -1.16, "ωB97M-V": -1.25, "spread": "0.25 eV (21%)"}, "notes_on_the_results": {"doubts": ["By r²SCAN+rVV10 this form wouldn't be taken up in 100 s at 100 Pa and then stay for a second, between 100 and 300 °C, so the layer may not form.", "The layer that we call full hides 24% of the face, not counting the face's own groups, and has an opening 8.0 Å wide. One more molecule can be added, and only our criterion on its energy stops the layer there."]}}}, "precursor_on_a_full_layer": {"oxidised Co": {"note": "These take the layer as given, though r²SCAN+rVV10 doesn't show it to stay at 550 °C.", "cell": "1.40 nm², with 168 atoms in the slab and its layer, 1×1 k-points and a cutoff of 540 eV", "doubts": ["Some of these results are doubtful; see the notes after them."], "whole_molecule": {"held_by": "bonding of its Mo to the face's O, bonding of its Cl to the face's Co and hydrogen bonding of its Cl to the face's H", "shortest_distances_Å": {"its Cl to the face's Co": 2.35, "its Mo to the face's O": 1.68}, "height_of_its_Mo_above_the_undisturbed_layer's_highest_heavy_atom_Å": -0.2, "bader_charge_of_the_bound_molecule_e": -0.81, "binding_energy_eV": {"r²SCAN+rVV10": -3.4, "rev-vdW-DF2": -3.04, "optB88-vdW": -3.29, "HSE06-D3(BJ)": -3.68, "spread": "0.64 eV (19%)"}, "vibrations": "estimated", "desorption": {"log10_prefactor_per_second_at_400_C": 17.3, "log10_rate_constant_per_second": {"r²SCAN+rVV10": [-14.6, -7.5, -2.9], "rev-vdW-DF2": [-11.1, -4.7, -0.7], "optB88-vdW": [-13.6, -6.7], "HSE06-D3(BJ)": [-17.2, -9.5, -4.6]}}}, "notes_on_the_results": {"doubts": ["A proton of the surface has already moved in the bound state, from which no path was searched, so a barrier from it is an upper limit, and a rate that waits on it a lower one.", "The search drew one of the face's own O atoms 2.8 Å up, and the energies include that. No barrier to that was calculated.", "Other bonds changed too, or an inhibitor was pushed up, and the energies include that.", "D3's coefficients for Mo switch near these structures, by a step of about 0.11 eV for each such atom, so HSE06-D3(BJ)'s values are less sure."]}}, "SiO₂": "It wasn't calculated, since this layer isn't shown to stay at any of these temperatures, by any of the methods."}, "precursor_on_a_layer_with_one_molecule_missing": {"oxidised Co": {"note": "These take the layer as given, though r²SCAN+rVV10 doesn't show it to stay at 550 °C.", "cell": "1.40 nm², with 156 atoms in the slab and its layer, 1×1 k-points and a cutoff of 540 eV", "doubts": ["Some of these results are doubtful; see the notes after them."], "whole_molecule": {"held_by": "bonding of its Mo to the face's O, bonding of its Cl to the face's Co and hydrogen bonding of its Cl to the face's H", "shortest_distances_Å": {"its Mo to the face's O": 1.67}, "height_of_its_Mo_above_the_undisturbed_layer's_highest_heavy_atom_Å": -0.2, "bader_charge_of_the_bound_molecule_e": -0.81, "binding_energy_eV": {"r²SCAN+rVV10": -4.58, "rev-vdW-DF2": -4.06, "optB88-vdW": -4.37, "HSE06-D3(BJ)": -5.0, "spread": "0.94 eV (21%)"}, "vibrations": "estimated", "desorption": {"log10_prefactor_per_second_at_400_C": 17.3, "log10_rate_constant_per_second": {"r²SCAN+rVV10": [-26.0, -16.3, -10.2], "rev-vdW-DF2": [-21.0, -12.4, -7.0], "optB88-vdW": [-24.0, -14.7, -8.9], "HSE06-D3(BJ)": [-30.0, -19.4, -12.7], "spread": [9.0, 7.0, 5.7]}}}, "fastest_reaction_by_r²SCAN+rVV10_at_400_C": {"equation": "[C₅H₇O₂]* + MoCl₅ → Cl* + [C₅H₇O₂]MoCl₄*, where the inhibitor's group is in square brackets", "doubts": ["Some of these results are doubtful; see the notes after them."], "sort": "an attack at the O that anchors the inhibitor, with a ligand going to the face's Co", "vibrations": "estimated", "notes_on_the_results": {"doubts": ["No barrier was found on the path to its product. By r²SCAN+rVV10 at 400 °C its product mostly falls back, so its rate rests on the assumed further step, and would be higher if that is quicker.", "That nothing hinders its way from the gas is the learned potential's finding alone.", "In r²SCAN+rVV10 the precursor's Mo has a moment of 1.7 in the products on the surface, against 0.8 in the gas, and the cell's gap has closed. So it has probably traded an electron with the face, which semilocal functionals make too easy.", "Other bonds changed too, or an inhibitor was pushed up, and the energies include that."]}}, "other_reactions": [{"equation": "MoCl₅ → MoCl₄* + Cl*", "doubts": ["Some of these results are doubtful; see the notes after them."], "notes_on_the_results": {"doubts": ["At 400 °C its product mostly falls back.", "Its product has a MoOCl₄ with no bond to the face or the layer. Whether that would stay wasn't calculated.", "The search drew one of the face's own O atoms 2.1 Å up in the products, and the energies include that. No barrier to that was calculated.", "Other bonds changed too, or an inhibitor was pushed up, and the energies include that."]}}], "notes_on_the_results": {"doubts": ["A proton of the surface has already moved in the bound state, from which no path was searched, so a barrier from it is an upper limit, and a rate that waits on it a lower one.", "The search drew one of the face's own O atoms 2.9 Å up, and the energies include that. No barrier to that was calculated.", "Other bonds changed too, or an inhibitor was pushed up, and the energies include that."]}}, "SiO₂": "It wasn't calculated, since this layer isn't shown to stay at any of these temperatures, by any of the methods."}, "comparison": {"about": "These are calculated steps on ideal slabs, and no forecast of whether or where a film grows, even where the methods agree. A rule that we built on such steps called 22 of 50 published cases of selective deposition rightly (44%), where always saying “no selectivity” gets 25. What follows comes from the same states as the rates above. The precursor's uptake is how often an empty site gains it for at least a second. Where the bound molecule stays that long, every collision is assumed to count, less any that a calculated saddle before that state turns back. Otherwise it's the collisions times the chance of its likeliest reaction that leaves its central atom there. It has a range where a product can fall back or carry that atom off, or where the whole molecule, if it ignored its neighbours, would fill most sites but leaves within a second, as the further step that uses that state up takes a second or no time. Where r²SCAN+rVV10 has a by-product leave within that second, its calculated exit is the further step, and gives no range. By our own criterion the inhibitor stays where a lone molecule takes the layer's form within 100 s at 100 Pa, and then can't return to the gas within a second. A form that loses an H to a metal, or an acidic one to a bare metallic nitride's N or a metal's adsorbed O (whose hop to the metal is assumed), stays instead unless it's over 0.2 eV uphill in free energy, with that H adsorbed or gone as H₂ at 0.1 Pa, and always where we lack the H's energy. The layer is then taken to be complete, unless heat removes one of its molecules, or takes one over the top of a scission on a metal (other than a β hydrogen's), within a second, which may only thin it, and the precursor then has no rate. Nor has it where a form that wouldn't last crosses such a top, or loses one of two fragments other than H, sooner than it returns to the gas. Otherwise, where no form stays the surface is taken to be clean, though a few molecules may still break there, and where only another form does, whose layer wasn't calculated, the precursor has no rate. A layer is full by our own cut-off on what a further molecule gains, and a missing molecule's site is as it was before the inhibitor came. Further bonds, cross-links and reactions of a molecule's leftover ligands are left out, and only a few sorts of loss were searched. A form that has given off a by-product is assumed not to return, though on a hydroxylated oxide it might, by taking a neighbouring OH's proton.", "the_inhibitor's_fate": {"oxidised Co": {"r²SCAN+rVV10": ["stays", "stays", "thins or decomposes"], "rev-vdW-DF2": ["stays", "thins or decomposes", "thins or decomposes"], "optB88-vdW": ["stays", "thins or decomposes", "thins or decomposes"], "HSE06-D3(BJ)": ["stays", "stays", "stays"]}, "SiO₂": {"r²SCAN+rVV10": ["doesn't stay", "doesn't stay", "doesn't stay"], "rev-vdW-DF2": ["doesn't stay", "doesn't stay", "doesn't stay"], "optB88-vdW": ["doesn't stay", "doesn't stay", "doesn't stay"], "HSE06-D3(BJ)": ["doesn't stay", "doesn't stay", "doesn't stay"], "ωB97M-V": ["reacts too slowly to stay", "doesn't stay", "doesn't stay"]}}, "log10_of_the_precursor's_uptake_on_oxidised Co_over_that_on_SiO₂": {"without the inhibitor": {"r²SCAN+rVV10": [1.0, 1.8, 2.2], "rev-vdW-DF2": [2.0, 2.5, 2.8], "optB88-vdW": [0.0, 0.4, 1.0], "HSE06-D3(BJ)": [0.3, 1.1, 1.6], "spread": [2.0, 2.1, 1.8]}}, "at_400_C": {"the inhibitor": "By r²SCAN+rVV10, on oxidised Co the inhibitor stays, and on SiO₂ it doesn't stay. On SiO₂ the inhibitor would react in about 10^3.0 s, so a longer dose or a slightly lower barrier would leave some of it. By rev-vdW-DF2 and optB88-vdW, on oxidised Co it thins or decomposes.", "without the inhibitor": "By r²SCAN+rVV10, on oxidised Co the precursor binds by 4.5 eV and stays, and is assumed to be taken up at every collision, which is an upper limit, as any barrier on its way in is left out. On oxidised Co the face has to rearrange to reach its bound state. On SiO₂ the precursor is taken up by reacting (O–H* + MoCl₅ → O–MoCl₄* + HCl), at about 10^2 s⁻¹. On SiO₂ that reaction may have an easier way than the one that is given, so the rate may be too low. Its calculated uptake is at least tenfold faster on oxidised Co by r²SCAN+rVV10, rev-vdW-DF2 and HSE06-D3(BJ), but within tenfold on the two by optB88-vdW. It's over 1 s⁻¹ on both by all 4 methods."}}, "run_times": {"about": "Measured hours of all the calculations that this pair draws on, most of which other records share. A card is a GPU.", "programs": ["dft", "dft", "PET-MAD-S 1.6.0", "PET-OMat-S 1.0.0", "simple-dftd3 1.7"], "r²SCAN+rVV10": {"core_hours": 1259.75, "card_hours": 4.57}, "rev-vdW-DF2": {"core_hours": 78.45}, "optB88-vdW": {"core_hours": 78.98}, "HSE06-D3(BJ)": {"core_hours": 159.4, "card_hours": 0.61}, "ωB97M-V": {"core_hours": 0.38, "card_hours": 0.12}, "searches, and other runs": {"core_hours": 480.36, "card_hours": 0.36}}}